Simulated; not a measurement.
{"series": "A molecule breaks one of a surface atom's bonds (the etchant: HF; the proton's relay: none; the surface: Si₀.₅Ge₀.₅(100)-(2×1), with one F on each dimer atom; the site: 5; the atom's end groups at first: F; the kind of bond: one to the solid; the earlier steps' gas: F₂)", "what_changes": "the number of earlier steps on that atom, and where an atom has unlike bonds the one that breaks", "about": "These values are gathered from the members' own records, and the series may have further members that aren't given here. A pair of members is compared in the methods that have both. The methods disagree on it if two put it in opposite orders, each by more than any stated margin, and it's otherwise too close to tell if one is within that margin. Signs are counted likewise. A percentage is null where the mean size is within the margin. Agreement between methods doesn't show that they're right.", "quantities": [{"quantity": "the barrier from the lowest earlier minimum on the surface to the saddle, in eV", "methods_and_checks": ["Plane-wave PAW DFT on slabs in VASP 6.6.1, with no zero-point terms. A learned potential proposed the structures, r²SCAN+rVV10 converged them, and any other method is a single point on those. Where 17 saddles from the same search were set against experiments, mostly for small molecules on silicon and metals, r²SCAN+rVV10's energy from the gas was off by 0.38 eV on average (70% of their mean size), and too low in 16. Against seven measured activation energies of eliminations from silanes, halodisilanes and germanes in the gas, r²SCAN+rVV10 with zero-point terms was off by 0.18 eV on average (8%), and missed our mark on the changes between like reactions (0.28 eV off, or about 100% of their mean size). On those molecules ωB97M-V (7%) and CCSD(T) (5%) met our marks. The highest step of one atom's removal didn't predict the measured activation energies of eight whole etches of Si and SiO₂, and missed our mark. Three of those, all by halogens or their atoms, had a stage for which no path to a stable product was found, and the other five were off by 0.8 eV on average (about 80%). These checks, and any counts of repeated searches, are from calculations in our DFT code, another code. The quickest 26 of 28 steps that were searched afresh in both codes had the same sort of outcome, though in one a search found only a part of the path. Their r²SCAN+rVV10 barriers and other energies differed by a mean 0.018 eV (under 2%), and by at most 0.05 eV but for two reaction energies (0.13 and 0.28 eV), whose searches probably found different products. The other 2 weren't compared. RPBE has no dispersion term, so can put a state that dispersion binds, as it does a large adsorbed molecule, far too high. The methods' agreement is therefore also counted without it. A value “on a cluster” is a hybrid's on the slab, corrected to the named method on a cluster that is cut from it, and so isn't independent of that hybrid's."], "members": [{"member": "0, (*Ge)(*Si)(*SiF)GeF, bond to *Ge (a back bond)", "note": "Its own record lists a doubt.", "r²SCAN+rVV10": 1.73, "HSE06-D3(BJ)": 1.91, "rev-vdW-DF2": 1.67, "RPBE": 1.76, "ωB97M-V on a cluster": 1.96}, {"member": "0, (*Ge)(*Si)(*SiF)GeF, bond to *Si (a back bond)", "note": "Its own record lists a doubt.", "r²SCAN+rVV10": 1.83, "HSE06-D3(BJ)": 1.97, "rev-vdW-DF2": 1.74, "RPBE": 1.76, "ωB97M-V on a cluster": 2.06}, {"member": "0, (*Ge)(*Si)(*SiF)GeF, bond to *SiF (a dimer bond)", "note": "Its own record lists a doubt.", "r²SCAN+rVV10": 1.69, "HSE06-D3(BJ)": 1.72, "rev-vdW-DF2": 1.55, "RPBE": 1.57, "ωB97M-V on a cluster": 1.79}, {"member": "1, (*Ge)(*Si)GeF₂, bond to *Ge (a back bond)", "note": "Its own record lists a doubt.", "r²SCAN+rVV10": 1.96, "HSE06-D3(BJ)": 2.12, "rev-vdW-DF2": 1.92, "RPBE": 1.92, "ωB97M-V on a cluster": 2.22}, {"member": "1, (*Ge)(*Si)GeF₂, bond to *Si (a back bond)", "note": "Its own record lists a doubt.", "r²SCAN+rVV10": 1.93, "CCSD(T) on a cluster": 2.36, "HSE06-D3(BJ)": 2.08, "rev-vdW-DF2": 1.86, "RPBE": 1.78, "ωB97M-V on a cluster": 2.24}, {"member": "2, (*Si)GeF₃, bond to *Si (a back bond)", "note": "Its own record lists a doubt. Earlier steps left its group in a pit, and the value includes the relief of any strain there.", "r²SCAN+rVV10": 1.92, "HSE06-D3(BJ)": 2.08, "rev-vdW-DF2": 1.9, "RPBE": 1.97, "ωB97M-V on a cluster": 2.17}], "agreement": {"margin": 0.03, "all methods but RPBE and ωB97M-V on a cluster and CCSD(T) on a cluster": {"on_each_member's_sign": {"agree": 6, "disagree": 0}, "on_each_pair's_order": {"agree": 12, "disagree": 0, "too_close_to_tell": 3}}, "all methods": {"on_each_member's_sign": {"agree": 6, "disagree": 0}, "on_each_pair's_order": {"agree": 9, "disagree": 2, "too_close_to_tell": 4}}, "HSE06-D3(BJ) against r²SCAN+rVV10": {"on_each_member's_sign": {"agree": 6, "disagree": 0}, "on_each_pair's_order": {"agree": 13, "disagree": 0, "too_close_to_tell": 2}, "mean_difference": 0.137, "mean_absolute_difference_as_percent_of_the_mean_size": 7.4, "mean_absolute_difference_in_changes_between_members_as_percent_of_their_mean_size": 40.2}, "rev-vdW-DF2 against r²SCAN+rVV10": {"on_each_member's_sign": {"agree": 6, "disagree": 0}, "on_each_pair's_order": {"agree": 12, "disagree": 0, "too_close_to_tell": 3}, "mean_difference": -0.07, "mean_absolute_difference_as_percent_of_the_mean_size": 3.8, "mean_absolute_difference_in_changes_between_members_as_percent_of_their_mean_size": 37.3}, "RPBE against r²SCAN+rVV10": {"on_each_member's_sign": {"agree": 6, "disagree": 0}, "on_each_pair's_order": {"agree": 9, "disagree": 1, "too_close_to_tell": 5}, "mean_difference": -0.05, "mean_absolute_difference_as_percent_of_the_mean_size": 4.2, "mean_absolute_difference_in_changes_between_members_as_percent_of_their_mean_size": 72.5}, "ωB97M-V on a cluster against r²SCAN+rVV10": {"on_each_member's_sign": {"agree": 6, "disagree": 0}, "on_each_pair's_order": {"agree": 13, "disagree": 0, "too_close_to_tell": 2}, "mean_difference": 0.23, "mean_absolute_difference_as_percent_of_the_mean_size": 12.5, "mean_absolute_difference_in_changes_between_members_as_percent_of_their_mean_size": 56.9}}}, {"quantity": "the largest rise on the whole way from the reactants to the products, any desorption included, in eV", "methods_and_checks": ["Plane-wave PAW DFT on slabs in VASP 6.6.1, with no zero-point terms. A learned potential proposed the structures, r²SCAN+rVV10 converged them, and any other method is a single point on those. Where 17 saddles from the same search were set against experiments, mostly for small molecules on silicon and metals, r²SCAN+rVV10's energy from the gas was off by 0.38 eV on average (70% of their mean size), and too low in 16. Against seven measured activation energies of eliminations from silanes, halodisilanes and germanes in the gas, r²SCAN+rVV10 with zero-point terms was off by 0.18 eV on average (8%), and missed our mark on the changes between like reactions (0.28 eV off, or about 100% of their mean size). On those molecules ωB97M-V (7%) and CCSD(T) (5%) met our marks. The highest step of one atom's removal didn't predict the measured activation energies of eight whole etches of Si and SiO₂, and missed our mark. Three of those, all by halogens or their atoms, had a stage for which no path to a stable product was found, and the other five were off by 0.8 eV on average (about 80%). These checks, and any counts of repeated searches, are from calculations in our DFT code, another code. The quickest 26 of 28 steps that were searched afresh in both codes had the same sort of outcome, though in one a search found only a part of the path. Their r²SCAN+rVV10 barriers and other energies differed by a mean 0.018 eV (under 2%), and by at most 0.05 eV but for two reaction energies (0.13 and 0.28 eV), whose searches probably found different products. The other 2 weren't compared. RPBE has no dispersion term, so can put a state that dispersion binds, as it does a large adsorbed molecule, far too high. The methods' agreement is therefore also counted without it. A value “on a cluster” is a hybrid's on the slab, corrected to the named method on a cluster that is cut from it, and so isn't independent of that hybrid's."], "members": [{"member": "0, (*Ge)(*Si)(*SiF)GeF, bond to *Ge (a back bond)", "note": "Its own record lists a doubt.", "r²SCAN+rVV10": 1.73, "HSE06-D3(BJ)": 1.91, "rev-vdW-DF2": 1.67, "RPBE": 1.76, "ωB97M-V on a cluster": 1.96}, {"member": "0, (*Ge)(*Si)(*SiF)GeF, bond to *Si (a back bond)", "note": "Its own record lists a doubt.", "r²SCAN+rVV10": 1.83, "HSE06-D3(BJ)": 1.97, "rev-vdW-DF2": 1.74, "RPBE": 1.76, "ωB97M-V on a cluster": 2.06}, {"member": "0, (*Ge)(*Si)(*SiF)GeF, bond to *SiF (a dimer bond)", "note": "Its own record lists a doubt.", "r²SCAN+rVV10": 1.69, "HSE06-D3(BJ)": 1.72, "rev-vdW-DF2": 1.55, "RPBE": 1.57, "ωB97M-V on a cluster": 1.79}, {"member": "1, (*Ge)(*Si)GeF₂, bond to *Ge (a back bond)", "note": "Its own record lists a doubt.", "r²SCAN+rVV10": 1.96, "HSE06-D3(BJ)": 2.12, "rev-vdW-DF2": 1.92, "RPBE": 1.92, "ωB97M-V on a cluster": 2.22}, {"member": "1, (*Ge)(*Si)GeF₂, bond to *Si (a back bond)", "note": "Its own record lists a doubt.", "r²SCAN+rVV10": 1.93, "CCSD(T) on a cluster": 2.36, "HSE06-D3(BJ)": 2.08, "rev-vdW-DF2": 1.86, "RPBE": 1.78, "ωB97M-V on a cluster": 2.24}, {"member": "2, (*Si)GeF₃, bond to *Si (a back bond)", "note": "Its own record lists a doubt. Earlier steps left its group in a pit, and the value includes the relief of any strain there.", "r²SCAN+rVV10": 1.92, "HSE06-D3(BJ)": 2.08, "rev-vdW-DF2": 1.9, "RPBE": 2.06, "ωB97M-V on a cluster": 2.17}], "agreement": {"margin": 0.03, "all methods but RPBE and ωB97M-V on a cluster and CCSD(T) on a cluster": {"on_each_member's_sign": {"agree": 6, "disagree": 0}, "on_each_pair's_order": {"agree": 12, "disagree": 0, "too_close_to_tell": 3}}, "all methods": {"on_each_member's_sign": {"agree": 6, "disagree": 0}, "on_each_pair's_order": {"agree": 9, "disagree": 2, "too_close_to_tell": 4}}, "HSE06-D3(BJ) against r²SCAN+rVV10": {"on_each_member's_sign": {"agree": 6, "disagree": 0}, "on_each_pair's_order": {"agree": 13, "disagree": 0, "too_close_to_tell": 2}, "mean_difference": 0.137, "mean_absolute_difference_as_percent_of_the_mean_size": 7.4, "mean_absolute_difference_in_changes_between_members_as_percent_of_their_mean_size": 40.2}, "rev-vdW-DF2 against r²SCAN+rVV10": {"on_each_member's_sign": {"agree": 6, "disagree": 0}, "on_each_pair's_order": {"agree": 12, "disagree": 0, "too_close_to_tell": 3}, "mean_difference": -0.07, "mean_absolute_difference_as_percent_of_the_mean_size": 3.8, "mean_absolute_difference_in_changes_between_members_as_percent_of_their_mean_size": 37.3}, "RPBE against r²SCAN+rVV10": {"on_each_member's_sign": {"agree": 6, "disagree": 0}, "on_each_pair's_order": {"agree": 9, "disagree": 1, "too_close_to_tell": 5}, "mean_difference": -0.035, "mean_absolute_difference_as_percent_of_the_mean_size": 5.0, "mean_absolute_difference_in_changes_between_members_as_percent_of_their_mean_size": 94.6}, "ωB97M-V on a cluster against r²SCAN+rVV10": {"on_each_member's_sign": {"agree": 6, "disagree": 0}, "on_each_pair's_order": {"agree": 13, "disagree": 0, "too_close_to_tell": 2}, "mean_difference": 0.23, "mean_absolute_difference_as_percent_of_the_mean_size": 12.5, "mean_absolute_difference_in_changes_between_members_as_percent_of_their_mean_size": 56.9}}}, {"quantity": "the saddle's energy from the gas, in eV", "methods_and_checks": ["Plane-wave PAW DFT on slabs in VASP 6.6.1, with no zero-point terms. A learned potential proposed the structures, r²SCAN+rVV10 converged them, and any other method is a single point on those. Where 17 saddles from the same search were set against experiments, mostly for small molecules on silicon and metals, r²SCAN+rVV10's energy from the gas was off by 0.38 eV on average (70% of their mean size), and too low in 16. Against seven measured activation energies of eliminations from silanes, halodisilanes and germanes in the gas, r²SCAN+rVV10 with zero-point terms was off by 0.18 eV on average (8%), and missed our mark on the changes between like reactions (0.28 eV off, or about 100% of their mean size). On those molecules ωB97M-V (7%) and CCSD(T) (5%) met our marks. The highest step of one atom's removal didn't predict the measured activation energies of eight whole etches of Si and SiO₂, and missed our mark. Three of those, all by halogens or their atoms, had a stage for which no path to a stable product was found, and the other five were off by 0.8 eV on average (about 80%). These checks, and any counts of repeated searches, are from calculations in our DFT code, another code. The quickest 26 of 28 steps that were searched afresh in both codes had the same sort of outcome, though in one a search found only a part of the path. Their r²SCAN+rVV10 barriers and other energies differed by a mean 0.018 eV (under 2%), and by at most 0.05 eV but for two reaction energies (0.13 and 0.28 eV), whose searches probably found different products. The other 2 weren't compared. RPBE has no dispersion term, so can put a state that dispersion binds, as it does a large adsorbed molecule, far too high. The methods' agreement is therefore also counted without it. A value “on a cluster” is a hybrid's on the slab, corrected to the named method on a cluster that is cut from it, and so isn't independent of that hybrid's."], "members": [{"member": "0, (*Ge)(*Si)(*SiF)GeF, bond to *Ge (a back bond)", "note": "Its own record lists a doubt.", "r²SCAN+rVV10": 1.17, "HSE06-D3(BJ)": 1.45, "rev-vdW-DF2": 1.19, "RPBE": 1.63, "ωB97M-V on a cluster": 1.47}, {"member": "0, (*Ge)(*Si)(*SiF)GeF, bond to *Si (a back bond)", "note": "Its own record lists a doubt.", "r²SCAN+rVV10": 1.23, "HSE06-D3(BJ)": 1.5, "rev-vdW-DF2": 1.23, "RPBE": 1.63, "ωB97M-V on a cluster": 1.55}, {"member": "0, (*Ge)(*Si)(*SiF)GeF, bond to *SiF (a dimer bond)", "note": "Its own record lists a doubt.", "r²SCAN+rVV10": 1.09, "HSE06-D3(BJ)": 1.25, "rev-vdW-DF2": 1.04, "RPBE": 1.45, "ωB97M-V on a cluster": 1.3}, {"member": "1, (*Ge)(*Si)GeF₂, bond to *Ge (a back bond)", "note": "Its own record lists a doubt.", "r²SCAN+rVV10": 1.39, "HSE06-D3(BJ)": 1.68, "rev-vdW-DF2": 1.44, "RPBE": 1.83, "ωB97M-V on a cluster": 1.75}, {"member": "1, (*Ge)(*Si)GeF₂, bond to *Si (a back bond)", "note": "Its own record lists a doubt.", "r²SCAN+rVV10": 1.36, "CCSD(T) on a cluster": 1.92, "HSE06-D3(BJ)": 1.66, "rev-vdW-DF2": 1.4, "RPBE": 1.76, "ωB97M-V on a cluster": 1.77}, {"member": "2, (*Si)GeF₃, bond to *Si (a back bond)", "note": "Its own record lists a doubt. Earlier steps left its group in a pit, and the value includes the relief of any strain there.", "r²SCAN+rVV10": 1.51, "HSE06-D3(BJ)": 1.81, "rev-vdW-DF2": 1.61, "RPBE": 2.06, "ωB97M-V on a cluster": 1.88}], "agreement": {"margin": 0.03, "all methods but RPBE and ωB97M-V on a cluster and CCSD(T) on a cluster": {"on_each_member's_sign": {"agree": 6, "disagree": 0}, "on_each_pair's_order": {"agree": 14, "disagree": 0, "too_close_to_tell": 1}}, "all methods": {"on_each_member's_sign": {"agree": 6, "disagree": 0}, "on_each_pair's_order": {"agree": 13, "disagree": 0, "too_close_to_tell": 2}}, "HSE06-D3(BJ) against r²SCAN+rVV10": {"on_each_member's_sign": {"agree": 6, "disagree": 0}, "on_each_pair's_order": {"agree": 14, "disagree": 0, "too_close_to_tell": 1}, "mean_difference": 0.267, "mean_absolute_difference_as_percent_of_the_mean_size": 20.6, "mean_absolute_difference_in_changes_between_members_as_percent_of_their_mean_size": 27.7}, "rev-vdW-DF2 against r²SCAN+rVV10": {"on_each_member's_sign": {"agree": 6, "disagree": 0}, "on_each_pair's_order": {"agree": 14, "disagree": 0, "too_close_to_tell": 1}, "mean_difference": 0.0267, "mean_absolute_difference_as_percent_of_the_mean_size": 3.4, "mean_absolute_difference_in_changes_between_members_as_percent_of_their_mean_size": 31.8}, "RPBE against r²SCAN+rVV10": {"on_each_member's_sign": {"agree": 6, "disagree": 0}, "on_each_pair's_order": {"agree": 13, "disagree": 0, "too_close_to_tell": 2}, "mean_difference": 0.435, "mean_absolute_difference_as_percent_of_the_mean_size": 33.7, "mean_absolute_difference_in_changes_between_members_as_percent_of_their_mean_size": 40.5}, "ωB97M-V on a cluster against r²SCAN+rVV10": {"on_each_member's_sign": {"agree": 6, "disagree": 0}, "on_each_pair's_order": {"agree": 14, "disagree": 0, "too_close_to_tell": 1}, "mean_difference": 0.328, "mean_absolute_difference_as_percent_of_the_mean_size": 25.4, "mean_absolute_difference_in_changes_between_members_as_percent_of_their_mean_size": 43.3}}}, {"quantity": "the adsorption energy, in eV", "methods_and_checks": ["Plane-wave PAW DFT on slabs in VASP 6.6.1, with no zero-point terms. A learned potential proposed the structures, r²SCAN+rVV10 converged them, and any other method is a single point on those. Where 17 saddles from the same search were set against experiments, mostly for small molecules on silicon and metals, r²SCAN+rVV10's energy from the gas was off by 0.38 eV on average (70% of their mean size), and too low in 16. Against seven measured activation energies of eliminations from silanes, halodisilanes and germanes in the gas, r²SCAN+rVV10 with zero-point terms was off by 0.18 eV on average (8%), and missed our mark on the changes between like reactions (0.28 eV off, or about 100% of their mean size). On those molecules ωB97M-V (7%) and CCSD(T) (5%) met our marks. The highest step of one atom's removal didn't predict the measured activation energies of eight whole etches of Si and SiO₂, and missed our mark. Three of those, all by halogens or their atoms, had a stage for which no path to a stable product was found, and the other five were off by 0.8 eV on average (about 80%). These checks, and any counts of repeated searches, are from calculations in our DFT code, another code. The quickest 26 of 28 steps that were searched afresh in both codes had the same sort of outcome, though in one a search found only a part of the path. Their r²SCAN+rVV10 barriers and other energies differed by a mean 0.018 eV (under 2%), and by at most 0.05 eV but for two reaction energies (0.13 and 0.28 eV), whose searches probably found different products. The other 2 weren't compared. RPBE has no dispersion term, so can put a state that dispersion binds, as it does a large adsorbed molecule, far too high. The methods' agreement is therefore also counted without it. A value “on a cluster” is a hybrid's on the slab, corrected to the named method on a cluster that is cut from it, and so isn't independent of that hybrid's."], "members": [{"member": "0, (*Ge)(*Si)(*SiF)GeF, bond to *Ge (a back bond)", "note": "Its own record lists a doubt.", "r²SCAN+rVV10": -0.56, "HSE06-D3(BJ)": -0.46, "rev-vdW-DF2": -0.48, "RPBE": -0.13, "ωB97M-V on a cluster": -0.49}, {"member": "0, (*Ge)(*Si)(*SiF)GeF, bond to *Si (a back bond)", "note": "Its own record lists a doubt.", "r²SCAN+rVV10": -0.6, "HSE06-D3(BJ)": -0.47, "rev-vdW-DF2": -0.52, "RPBE": -0.13, "ωB97M-V on a cluster": -0.51}, {"member": "0, (*Ge)(*Si)(*SiF)GeF, bond to *SiF (a dimer bond)", "note": "Its own record lists a doubt.", "r²SCAN+rVV10": -0.6, "HSE06-D3(BJ)": -0.47, "rev-vdW-DF2": -0.51, "RPBE": -0.12, "ωB97M-V on a cluster": -0.49}, {"member": "1, (*Ge)(*Si)GeF₂, bond to *Ge (a back bond)", "note": "Its own record lists a doubt.", "r²SCAN+rVV10": -0.57, "HSE06-D3(BJ)": -0.44, "rev-vdW-DF2": -0.48, "RPBE": -0.09, "ωB97M-V on a cluster": -0.48}, {"member": "1, (*Ge)(*Si)GeF₂, bond to *Si (a back bond)", "note": "Its own record lists a doubt.", "r²SCAN+rVV10": -0.57, "CCSD(T) on a cluster": -0.43, "HSE06-D3(BJ)": -0.42, "rev-vdW-DF2": -0.46, "RPBE": -0.03, "ωB97M-V on a cluster": -0.47}, {"member": "2, (*Si)GeF₃, bond to *Si (a back bond)", "note": "Its own record lists a doubt. Earlier steps left its group in a pit, and the value includes the relief of any strain there.", "r²SCAN+rVV10": -0.41, "HSE06-D3(BJ)": -0.26, "rev-vdW-DF2": -0.29, "RPBE": 0.1, "ωB97M-V on a cluster": -0.29}], "agreement": {"margin": 0.03, "all methods but RPBE and ωB97M-V on a cluster and CCSD(T) on a cluster": {"on_each_member's_sign": {"agree": 6, "disagree": 0}, "on_each_pair's_order": {"agree": 5, "disagree": 0, "too_close_to_tell": 10}}, "all methods": {"on_each_member's_sign": {"agree": 4, "disagree": 1, "too_close_to_tell": 1}, "on_each_pair's_order": {"agree": 5, "disagree": 0, "too_close_to_tell": 10}}, "HSE06-D3(BJ) against r²SCAN+rVV10": {"on_each_member's_sign": {"agree": 6, "disagree": 0}, "on_each_pair's_order": {"agree": 5, "disagree": 0, "too_close_to_tell": 10}, "mean_difference": 0.132, "mean_absolute_difference_as_percent_of_the_mean_size": 23.9, "mean_absolute_difference_in_changes_between_members_as_percent_of_their_mean_size": 29.0}, "rev-vdW-DF2 against r²SCAN+rVV10": {"on_each_member's_sign": {"agree": 6, "disagree": 0}, "on_each_pair's_order": {"agree": 6, "disagree": 0, "too_close_to_tell": 9}, "mean_difference": 0.095, "mean_absolute_difference_as_percent_of_the_mean_size": 17.2, "mean_absolute_difference_in_changes_between_members_as_percent_of_their_mean_size": 27.1}, "RPBE against r²SCAN+rVV10": {"on_each_member's_sign": {"agree": 4, "disagree": 1, "too_close_to_tell": 1}, "on_each_pair's_order": {"agree": 5, "disagree": 0, "too_close_to_tell": 10}, "mean_difference": 0.485, "mean_absolute_difference_as_percent_of_the_mean_size": 87.9, "mean_absolute_difference_in_changes_between_members_as_percent_of_their_mean_size": 62.6}, "ωB97M-V on a cluster against r²SCAN+rVV10": {"on_each_member's_sign": {"agree": 6, "disagree": 0}, "on_each_pair's_order": {"agree": 5, "disagree": 0, "too_close_to_tell": 10}, "mean_difference": 0.0967, "mean_absolute_difference_as_percent_of_the_mean_size": 17.5, "mean_absolute_difference_in_changes_between_members_as_percent_of_their_mean_size": 29.9}}}, {"quantity": "the reaction energy, in eV", "methods_and_checks": ["Plane-wave PAW DFT on slabs in VASP 6.6.1, with no zero-point terms. A learned potential proposed the structures, r²SCAN+rVV10 converged them, and any other method is a single point on those. Where 17 saddles from the same search were set against experiments, mostly for small molecules on silicon and metals, r²SCAN+rVV10's energy from the gas was off by 0.38 eV on average (70% of their mean size), and too low in 16. Against seven measured activation energies of eliminations from silanes, halodisilanes and germanes in the gas, r²SCAN+rVV10 with zero-point terms was off by 0.18 eV on average (8%), and missed our mark on the changes between like reactions (0.28 eV off, or about 100% of their mean size). On those molecules ωB97M-V (7%) and CCSD(T) (5%) met our marks. The highest step of one atom's removal didn't predict the measured activation energies of eight whole etches of Si and SiO₂, and missed our mark. Three of those, all by halogens or their atoms, had a stage for which no path to a stable product was found, and the other five were off by 0.8 eV on average (about 80%). These checks, and any counts of repeated searches, are from calculations in our DFT code, another code. The quickest 26 of 28 steps that were searched afresh in both codes had the same sort of outcome, though in one a search found only a part of the path. Their r²SCAN+rVV10 barriers and other energies differed by a mean 0.018 eV (under 2%), and by at most 0.05 eV but for two reaction energies (0.13 and 0.28 eV), whose searches probably found different products. The other 2 weren't compared. RPBE has no dispersion term, so can put a state that dispersion binds, as it does a large adsorbed molecule, far too high. The methods' agreement is therefore also counted without it. A value “on a cluster” is a hybrid's on the slab, corrected to the named method on a cluster that is cut from it, and so isn't independent of that hybrid's."], "members": [{"member": "0, (*Ge)(*Si)(*SiF)GeF, bond to *Ge (a back bond)", "note": "Its own record lists a doubt.", "r²SCAN+rVV10": 0.19, "HSE06-D3(BJ)": 0.44, "rev-vdW-DF2": 0.31, "RPBE": 0.7, "ωB97M-V on a cluster": 0.31}, {"member": "0, (*Ge)(*Si)(*SiF)GeF, bond to *Si (a back bond)", "note": "Its own record lists a doubt.", "r²SCAN+rVV10": -0.05, "HSE06-D3(BJ)": 0.21, "rev-vdW-DF2": 0.03, "RPBE": 0.4, "ωB97M-V on a cluster": 0.06}, {"member": "0, (*Ge)(*Si)(*SiF)GeF, bond to *SiF (a dimer bond)", "note": "Its own record lists a doubt.", "r²SCAN+rVV10": -0.89, "HSE06-D3(BJ)": -0.63, "rev-vdW-DF2": -0.72, "RPBE": -0.22, "ωB97M-V on a cluster": -0.82}, {"member": "1, (*Ge)(*Si)GeF₂, bond to *Ge (a back bond)", "note": "Its own record lists a doubt.", "r²SCAN+rVV10": -0.02, "HSE06-D3(BJ)": 0.22, "rev-vdW-DF2": 0.14, "RPBE": 0.51, "ωB97M-V on a cluster": 0.06}, {"member": "1, (*Ge)(*Si)GeF₂, bond to *Si (a back bond)", "note": "Its own record lists a doubt.", "r²SCAN+rVV10": -0.26, "CCSD(T) on a cluster": -0.14, "HSE06-D3(BJ)": -0.04, "rev-vdW-DF2": -0.17, "RPBE": 0.14, "ωB97M-V on a cluster": -0.21}, {"member": "2, (*Si)GeF₃, bond to *Si (a back bond)", "note": "Its own record lists a doubt. Earlier steps left its group in a pit, and the value includes the relief of any strain there.", "r²SCAN+rVV10": 0.29, "HSE06-D3(BJ)": 0.19, "rev-vdW-DF2": 0.22, "RPBE": -0.7, "ωB97M-V on a cluster": 0.16}], "agreement": {"margin": 0.03, "all methods but RPBE and ωB97M-V on a cluster and CCSD(T) on a cluster": {"on_each_member's_sign": {"agree": 4, "disagree": 1, "too_close_to_tell": 1}, "on_each_pair's_order": {"agree": 11, "disagree": 1, "too_close_to_tell": 3}}, "all methods": {"on_each_member's_sign": {"agree": 2, "disagree": 3, "too_close_to_tell": 1}, "on_each_pair's_order": {"agree": 9, "disagree": 5, "too_close_to_tell": 1}}, "HSE06-D3(BJ) against r²SCAN+rVV10": {"on_each_member's_sign": {"agree": 4, "disagree": 1, "too_close_to_tell": 1}, "on_each_pair's_order": {"agree": 11, "disagree": 1, "too_close_to_tell": 3}, "mean_difference": 0.188, "mean_absolute_difference_as_percent_of_the_mean_size": 78.2, "mean_absolute_difference_in_changes_between_members_as_percent_of_their_mean_size": 26.5}, "rev-vdW-DF2 against r²SCAN+rVV10": {"on_each_member's_sign": {"agree": 4, "disagree": 0, "too_close_to_tell": 2}, "on_each_pair's_order": {"agree": 13, "disagree": 1, "too_close_to_tell": 1}, "mean_difference": 0.0917, "mean_absolute_difference_as_percent_of_the_mean_size": 40.6, "mean_absolute_difference_in_changes_between_members_as_percent_of_their_mean_size": 20.2}, "RPBE against r²SCAN+rVV10": {"on_each_member's_sign": {"agree": 2, "disagree": 3, "too_close_to_tell": 1}, "on_each_pair's_order": {"agree": 9, "disagree": 5, "too_close_to_tell": 1}, "mean_difference": 0.262, "mean_absolute_difference_as_percent_of_the_mean_size": 208.8, "mean_absolute_difference_in_changes_between_members_as_percent_of_their_mean_size": 120.2}, "ωB97M-V on a cluster against r²SCAN+rVV10": {"on_each_member's_sign": {"agree": 4, "disagree": 1, "too_close_to_tell": 1}, "on_each_pair's_order": {"agree": 13, "disagree": 1, "too_close_to_tell": 1}, "mean_difference": 0.05, "mean_absolute_difference_as_percent_of_the_mean_size": 32.9, "mean_absolute_difference_in_changes_between_members_as_percent_of_their_mean_size": 19.8}}}]}